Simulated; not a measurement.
{"formula": "HSCl7", "space_group": "P-1", "property": "refractive index and optical absorption", "method": {"name": "r²SCAN+rVV10 by independent particles, moved to HSE06's gap, without excitons, local fields, phonons or spin–orbit coupling", "program": "dft", "known_error": "In our tests on three crystals of molecules or rare-gas atoms the refractive index was 6 to 9% too high, partly because their relaxed cells are denser than the measured ones."}, "notes": ["Local fields, which are strong in a molecule or a molecular ion, would lower the index most along its bonds, and can halve the birefringence.", "The onsets rest on HSE06's gap, which is too narrow in such crystals, and leave out excitons, which lower a real edge and so take back much of that error, or reverse it. In our two tests, that gap lay 0.3 and 0.4 eV above the measured edge of absorption.", "Coordinates of k are in the reciprocal axes of the conventional cell.", "The remaining notes are on the crystal's structure and ground state.", "DFT overbinds the Cl₃⁻ ion. In our test of the free ion, Cl⁻ and Cl₂ bind by 1.07 eV in CCSD(T), but by 1.50 in r²SCAN and 1.29 in HSE06. So a crystal that holds it can seem more stable than it is, by about that difference for each ion. In our tests on three salts of Br₃⁻ and I₃⁻, which are measured from the solid halogens, r²SCAN and HSE06 differed by under 0.1 eV, against 0.6 to 0.7 for those of F₃⁻.", "In a crystal of molecules, the gap in r²SCAN+rVV10 was typically 35 to 45% narrower than by G₀W₀ in our tests."], "structure": {"cell": {"a": 7.781, "b": 7.91, "c": 7.946, "alpha": 96.3, "beta": 102.23, "gamma": 91.4}, "sites": [["H", "2i", 0.1667, 0.3246, 0.0415], ["S", "2i", 0.3154, 0.7348, 0.279], ["Cl", "2i", 0.0676, 0.2694, 0.7952], ["Cl", "2i", 0.1597, 0.9766, 0.8415], ["Cl", "2i", 0.2453, 0.7259, 0.8878], ["Cl", "2i", 0.2468, 0.3539, 0.2109], ["Cl", "2i", 0.3099, 0.9891, 0.2858], ["Cl", "2i", 0.3094, 0.7028, 0.527], ["Cl", "2i", 0.4251, 0.2968, 0.7217]], "relaxed_in": "r²SCAN+rVV10", "starting_structure": "a guess, made by putting other elements into another crystal's structure, and relaxing or resizing it with learned potentials"}, "values": {"refractive_index_at_long_wavelengths": 2.01, "electronic_permittivity": 4.03, "refractive_index_at_589_nm": 2.12, "refractive_index_at_589_nm_by_polarisation": {"at 53° from c": 1.87, "at 38° from a": 2.08, "at 27° from b": 2.39}, "birefringence_at_long_wavelengths": 0.441, "birefringence_at_589_nm": 0.518, "abbe_number": 11, "onset_of_direct_absorption_at_1_per_μm_eV": 3.44, "onset_above_band_gap_eV": 0.06, "onset_of_direct_absorption_at_10_per_μm_eV": 3.58, "direct_absorption_at_589_nm_per_μm": 0, "efficiency_of_an_ideal_solar_cell_0.5_μm_thick_by_direct_absorption_percent": 1.5}, "ground_state": {"method": "r²SCAN+rVV10", "program": "dft", "energy_above_hull_meV_per_atom": 16, "magnetic_order": "none"}, "notes_on_the_results": {"notes": ["Every transition is moved up by 0.91 eV, which makes the least direct gap 3.42 eV, as in HSE06. The band gap in HSE06 is 3.38 eV, and without phonons nothing is absorbed between the two.", "The transition across r²SCAN+rVV10's least direct gap, at the zone-boundary point k = (0.5, 0.5, −0.5), is forbidden or nearly so: its Kane energy 2|p|²/m is under 0.01 eV. The first transition at that point whose mean Kane energy is 1 eV or more lies 0.08 eV higher.", "Some polarisation reaches 1 per μm at 3.42 eV, and at 3.58 eV all of them do, a spread of 0.16 eV. The first polarisation lies at 8° from a and the last perpendicular to the ac plane, 89° apart.", "Up to 10 eV, the mean ε₂, smoothed by 0.1 eV, has peaks of 9.6 at 4.8 eV and 2.0 at 9.3 eV."]}, "run_times": {"this_property": ["HSE06 single point with band energies (18 atoms, 3×3×3 k-mesh, bands at 7 k-points): 30 s on 32 vCPUs (Intel Xeon).", "r²SCAN+rVV10 single point with independent-particle optics (18 atoms, 36 k-points, 18-point k-mesh for the optics, 142 bands, k·p interpolation between the k-points): 32 s on 16 vCPUs (Intel Xeon).", "r²SCAN+rVV10 single point with independent-particle optics (18 atoms, 36 k-points, 1 k-point for the optics, 38 empty bands): 17 s on 16 vCPUs (Intel Xeon).", "Together these used 29 vCPU-minutes."]}}